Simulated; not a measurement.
{"formula": "Li5BrO6", "space_group": "C2/m", "property": "electric field gradients and quadrupole couplings", "method": {"name": "r²SCAN", "program": "dft", "known_error": "In our tests on 74 crystals, 83 quadrupole couplings of various elements lay typically 10% from the measured ones, and within 25% four times in five, though small ones can be far off."}, "notes": ["The gradients are for atoms at rest. Vzz is the tensor's principal value of largest size. A coupling is the size of eQVzz/h, for the isotope's tabulated quadrupole moment Q (Stone, IAEA, INDC(NDS)-0833, 2021). A site's number counts its element's sites in the structure's order.", "The remaining notes are on the crystal's structure and ground state.", "The gap in r²SCAN is typically 20 to 30% too narrow, by our tests."], "structure": {"cell": {"a": 5.034, "b": 8.633, "c": 4.971, "beta": 110.81}, "sites": [["Li", "2a", 0, 0, 0], ["Li", "4g", 0, 0.3396, 0], ["Li", "4h", 0, 0.1671, 0.5], ["Br", "2d", 0, 0.5, 0.5], ["O", "4i", 0.2816, 0, 0.7133], ["O", "8j", 0.2209, 0.3534, 0.7302]], "relaxed_in": "r²SCAN", "starting_structure": "a guess, made by putting other elements into another crystal's structure, and relaxing or resizing it with learned potentials"}, "values": {"sites": {"Li1": {"Vzz_1e21_V_per_m2": 0.28, "asymmetry": 0.3, "isotope": "7Li", "quadrupole_coupling_size_MHz": 0.266, "highest_NQR_line_MHz": 0.135}, "Li2": {"Vzz_1e21_V_per_m2": -0.131, "asymmetry": 0.25, "isotope": "7Li", "quadrupole_coupling_size_MHz": 0.127, "highest_NQR_line_MHz": 0.064}, "Li3": {"Vzz_1e21_V_per_m2": 0.073, "asymmetry": 0.47, "isotope": "7Li", "quadrupole_coupling_size_MHz": 0.071, "highest_NQR_line_MHz": 0.037}, "Br": {"Vzz_1e21_V_per_m2": -0.87, "asymmetry": 0.47, "Vzz_axis": "towards a neighbouring O", "isotope": "79Br", "quadrupole_coupling_size_MHz": 6.47, "highest_NQR_line_MHz": 3.35}, "O1": {"Vzz_1e21_V_per_m2": 21.1, "asymmetry": 0.07, "isotope": "17O", "quadrupole_coupling_size_MHz": 13.0, "highest_NQR_line_MHz": 3.91}, "O2": {"Vzz_1e21_V_per_m2": 20.4, "asymmetry": 0.03, "isotope": "17O", "quadrupole_coupling_size_MHz": 12.6, "highest_NQR_line_MHz": 3.79}}}, "ground_state": {"method": "r²SCAN", "program": "dft", "energy_above_hull_meV_per_atom": 0, "magnetic_order": "none"}, "notes_on_the_results": {"notes": ["By Löwdin's projections, Br's p orbital along the axis of Vzz holds 0.99 electrons, and the two across it 1.00 each on average. These counts move charge from anions to cations, so they compare only between sites with like neighbours, and to about 0.03 electron. In our tests an imbalance of under 0.2 electron followed the gradient poorly."]}, "run_times": {"this_property": ["r²SCAN single point with electric field gradients (12 atoms, 448 k-points): 22 s on 4 vCPUs (Intel Xeon).", "r²SCAN single point (12 atoms, 448 k-points): 21 s on 4 vCPUs (Intel Xeon).", "Together these used 2.9 vCPU-minutes."]}}